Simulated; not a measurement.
{"formula": "MgZr2Au3", "space_group": "P4/mmm", "property": "plasma frequency and Fermi velocity", "method": {"name": "r²SCAN", "program": "The DFT code and BoltzTraP2 26.3.1", "known_error": "In our tests on 28 metals, its plasma frequencies missed the measured ones by 13% in the median and were mostly too high, most of all in the magnets Fe and FeSn, at 1.7 and 2.6 times the measured."}, "notes": ["BoltzTraP2 interpolated the bands from 1617 irreducible k-points. The sums over the Fermi surface are at 300 K, without spin–orbit coupling. The plasma frequency is Drude's, unscreened. All electrons are taken to have one mean free path λ, which isn't calculated. Correlations that make electrons heavier are left out.", "These are the figures of the magnetic order that is given, and can change much with that order."], "caution": "The crystal's structure or ground state is in some doubt; see the notes after the results.", "structure": {"cell": {"a": 3.175, "c": 11.313}, "sites": [["Mg", "1a", 0, 0, 0], ["Zr", "2g", 0, 0, 0.3251], ["Au", "1d", 0.5, 0.5, 0.5], ["Au", "2h", 0.5, 0.5, 0.1539]], "relaxed_in": "r²SCAN", "starting_structure": "a calculated one from the Alexandria database"}, "values": {"plasma_frequency_eV": 5.64, "rms_fermi_velocity_1e5_m_per_s": 6.49, "resistivity_times_mean_free_path_1e-16_ohm_m2": 10.3, "lowest_plasma_frequency_eV": 4.53, "highest_plasma_frequency_eV": 6.13, "resistivity_times_mean_free_path_along_best_axis_1e-16_ohm_m2": 8.72, "resistivity_times_mean_free_path_along_worst_axis_1e-16_ohm_m2": 16.4}, "ground_state": {"method": "r²SCAN", "program": "dft", "energy_above_hull_meV_per_atom": 59, "magnetic_order": "antiferromagnetic"}, "notes_on_the_results": {"notes": ["The plasma frequency is 6.13 eV in the ab plane and 4.53 along c, with a root mean square of 5.64. On their own k-mesh, these sums have 0.55 states per eV and atom at the Fermi level.", "The resistivity times λ is 8.72 × 10⁻¹⁶ Ω m² in the ab plane and 16.4 along c, with a harmonic mean of 10.3.", "The remaining notes are on the crystal's structure and ground state.", "DFT often gives a metal weak moments that the real one lacks, so this one's may not be real."]}, "run_times": {"this_property": ["r²SCAN single point with band energies, 13 runs (12 atoms, 484 k-points, spin-polarised): from 30 s (bands at 55 k-points) to 57 s (bands at 320 k-points) on 16 vCPUs (AMD EPYC), summing to 9.6 min.", "BoltzTraP2, band interpolation and Boltzmann transport, 5 runs (12 atoms): from 16 s (24 bands, 55 irreducible k-points) to 42 s (24 bands, 1,617 irreducible k-points) on 4 vCPUs (AMD EPYC), summing to 2.0 min.", "Together these used 2.7 vCPU-hours."]}}